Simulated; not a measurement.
{"formula": "NaLi2TlI4", "space_group": "I-42m", "property": "refractive index and optical absorption", "method": {"name": "r²SCAN with spin–orbit coupling, by independent particles, with the shift that would give HSE06's gap without the coupling, and without excitons, local fields or phonons", "program": "dft", "known_error": "In our tests it missed 15 measured gaps of compounds of Tl, Pb or Bi by 0.4 eV on average, mostly too low, and eight refractive indices were 4% too high."}, "notes": ["Each transition is smeared by 0.1 eV, which limits how well an onset is placed.", "In our tests on five halides of Tl or Pb, HSE06's gap with the coupling was 0.4 to 1.0 eV narrower than the measured one.", "The remaining notes are on the crystal's structure and ground state.", "Without spin–orbit coupling, the gap in r²SCAN+rVV10 of a halide of Tl or Pb is typically about 10% too narrow.", "With spin–orbit coupling a gap in r²SCAN+rVV10 is usually too narrow, so it needn't be nearer the real one than the gap without."], "structure": {"cell": {"a": 6.731, "c": 14.261}, "sites": [["Na", "2a", 0, 0, 0], ["Li", "4d", 0, 0.5, 0.25], ["Tl", "2b", 0, 0, 0.5], ["I", "8i", 0.2287, 0.2287, 0.1489]], "relaxed_in": "r²SCAN+rVV10", "starting_structure": "a calculated one from the Alexandria database"}, "values": {"refractive_index_at_long_wavelengths": 1.86, "electronic_permittivity": 3.47, "refractive_index_at_589_nm": 1.94, "refractive_index_at_589_nm_by_polarisation": {"across c": 1.92, "along c": 1.97}, "birefringence_at_long_wavelengths": 0.035, "birefringence_at_589_nm": 0.041, "abbe_number": 15, "onset_of_direct_absorption_at_1_per_μm_eV": 3.72, "onset_above_band_gap_eV": 0.3, "onset_of_direct_absorption_at_10_per_μm_eV": 3.73, "direct_absorption_at_589_nm_per_μm": 0, "efficiency_of_an_ideal_solar_cell_0.5_μm_thick_by_direct_absorption_percent": 0.4}, "ground_state": {"method": "r²SCAN+rVV10", "program": "dft", "energy_above_hull_meV_per_atom": 104, "magnetic_order": "none"}, "notes_on_the_results": {"notes": ["Every transition is moved up by 0.40 eV, which without the coupling would make the least direct gap 4.19 eV, as in HSE06. The coupling narrows r²SCAN's least direct gap by 0.46 eV, to 3.33 eV, which the shift makes 3.72 eV. It narrows r²SCAN's band gap by 0.53 eV, and the same change turns the 3.95 eV in HSE06 into 3.42 eV.", "Up to 11 eV, the mean ε₂, smoothed by 0.1 eV, has peaks of 2.2 at 3.9 eV, 3.3 at 5.1 eV, 3.7 at 6.2 eV and 5.3 at 8.5 eV.", "Without the coupling, by the same functional and shift, absorption would reach 1 per μm at 4.19 eV, which is 0.24 eV above its band gap of 3.95 eV; the index at 589 nm would be 1.91; the Abbe number would be 18.3; a film's efficiency would be 0.0%."]}, "run_times": {"this_property": ["r²SCAN single point, 2 runs (8 atoms): 8 s (32 k-points) and 14 s (147 k-points) on 4 vCPUs (Intel Xeon).", "r²SCAN single point with band energies, 3 runs (8 atoms, 32 k-points): from 12 s (bands at 30 k-points) to 20 s (bands at 27 k-points) on 4 vCPUs (Intel Xeon), summing to 46 s.", "HSE06 single point with band energies (8 atoms, 16 k-points, bands at 4 k-points): 16 s on 16 vCPUs (Intel Xeon).", "r²SCAN+SOC single point with band energies (8 atoms, 32 k-points, with a search for the band edges over many further k-points): 12 s on 16 vCPUs (Intel Xeon).", "r²SCAN+SOC single point with independent-particle optics (8 atoms, 75 k-points, 4,800-point k-mesh for the optics, 206 bands): 11 min on 16 vCPUs (Intel Xeon).", "r²SCAN single point with independent-particle optics (8 atoms, 75 k-points, 4,800-point k-mesh for the optics, 103 bands): 87 s on 16 vCPUs (Intel Xeon).", "r²SCAN single point with independent-particle optics (8 atoms, 75 k-points, 103 bands, k·p interpolation between the k-points): 58 s on 4 vCPUs (Intel Xeon).", "Together these used 3.5 vCPU-hours."]}}